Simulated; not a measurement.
{"formula": "AlZr3N2", "space_group": "P6_3/mmc", "property": "plasma frequency and Fermi velocity", "method": {"name": "r²SCAN", "program": "The DFT code and BoltzTraP2 26.3.1", "known_error": "In our tests on 28 metals, its plasma frequencies missed the measured ones by 13% in the median and were mostly too high, most of all in the magnets Fe and FeSn, at 1.7 and 2.6 times the measured."}, "notes": ["BoltzTraP2 interpolated the bands from 11210 irreducible k-points. The sums over the Fermi surface are at 300 K, without spin–orbit coupling. The plasma frequency is Drude's, unscreened. All electrons are taken to have one mean free path λ, which isn't calculated. Correlations that make electrons heavier are left out."], "values": {"plasma_frequency_eV": 2.71, "rms_fermi_velocity_1e5_m_per_s": 3.31, "resistivity_times_mean_free_path_1e-16_ohm_m2": 24.1, "lowest_plasma_frequency_eV": 2.5, "highest_plasma_frequency_eV": 2.81, "resistivity_times_mean_free_path_along_best_axis_1e-16_ohm_m2": 21.7, "resistivity_times_mean_free_path_along_worst_axis_1e-16_ohm_m2": 31.1}, "structure": {"cell": {"a": 3.227, "c": 19.819}, "sites": [["Al", "2b", 0, 0, 0.25], ["Zr", "2a", 0, 0, 0], ["Zr", "4f", "1/3", "2/3", 0.1336], ["N", "4f", "1/3", "2/3", 0.566]], "relaxed_in": "r²SCAN", "starting_structure": "a calculated one from the Open Quantum Materials Database"}, "ground_state": {"method": "r²SCAN", "program": "dft", "energy_above_hull_meV_per_atom": 46, "magnetic_order": "none"}, "notes_on_the_results": {"notes": ["The plasma frequency is 2.81 eV in the ab plane and 2.50 along c, with a root mean square of 2.71.", "The resistivity times λ is 21.7 × 10⁻¹⁶ Ω m² in the ab plane and 31.1 along c, with a harmonic mean of 24.1."]}, "run_times": {"this_property": ["r²SCAN single point with band energies (12 atoms, 288 k-points, bands at 48 k-points): 15 s on 4 vCPUs (AMD EPYC).", "r²SCAN single point with band energies, 19 runs (12 atoms, 288 k-points): from 8 s (bands at 132 k-points) to 35 s (bands at 1,740 k-points) on 16 vCPUs (AMD EPYC), summing to 6.6 min.", "BoltzTraP2, band interpolation and Boltzmann transport, 5 runs (12 atoms, 6 bands): from 4 s (48 irreducible k-points) to 35 s (1,740 irreducible k-points) on 4 vCPUs (AMD EPYC), summing to 56 s.", "BoltzTraP2, band interpolation and Boltzmann transport, 2 runs (12 atoms, 6 bands): 1.7 min (4,018 irreducible k-points) and 15 min (11,210 irreducible k-points) on 32 vCPUs (Intel Xeon).", "Together these used 11 vCPU-hours."]}}